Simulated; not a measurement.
{"formula": "IrPdZnAl", "space_group": "P4mm", "property": "Mössbauer parameters", "of": {"nucleus": "193Ir"}, "method": {"name": "r²SCAN", "program": "dft", "known_error": "These runs use's own PAW data, which differ from the ground state's."}, "notes": ["Spin–orbit coupling is left out, which can move the gradients at and beside Ir. In our tests it moved some heavy elements' by next to nothing, and Bi's in Bi₂Se₃ by over half."], "values": {"sites": {"Ir": {"isomer_shift_mm_per_s": -0.79, "quadrupole_splitting_mm_per_s": 0.47, "Vzz_1e21_V_per_m2": 3.06, "asymmetry": 0, "Vzz_axis": "along c"}}}, "structure": {"cell": {"a": 3.023, "c": 5.999}, "sites": [["Ir", "1a", 0, 0, 0], ["Pd", "1a", 0, 0, 0.4883], ["Zn", "1b", 0.5, 0.5, 0.7442], ["Al", "1b", 0.5, 0.5, 0.2329]], "relaxed_in": "r²SCAN", "starting_structure": "a calculated one from the Alexandria database"}, "ground_state": {"method": "r²SCAN", "program": "dft", "energy_above_hull_meV_per_atom": 76, "magnetic_order": "none"}, "notes_on_the_results": {"notes": ["The parameters are for atoms at rest. Velocities are for the γ ray of 73 keV. The splitting has the sign of eQVzz, for the ground level's tabulated quadrupole moment Q of +751 mb (Stone, IAEA, INDC(NDS)-0833, 2021).", "At Ir, a coarser mesh of k-points changes the quadrupole splitting by 0.03 mm/s.", "By Löwdin's projections in the DFT code, Ir's d orbitals hold 8.34 electrons, and dxy + dx²−y² − (dxz + dyz)/2 − dz² is −0.09, with z along the axis of Vzz. These counts move charge from anions to cations, so they compare only between sites with like neighbours, and to about 0.03 electron. A positive imbalance makes Vzz more positive, but uneven p orbitals, which aren't counted, often outweigh it.", "The isomer shift is against Ir metal, from the density at the nucleus by a straight line that is fitted to the measured shifts of 7 sites. So few sites make the known error itself unsure, and five of them are complex ions, which we calculated in salts of our own choice."]}, "run_times": {"this_property": ["r²SCAN single point with electric field gradients (4 atoms, 17,576 k-points): 3.1 min on 4 vCPUs (Intel Xeon).", "r²SCAN single point with electric field gradients on a coarser k-mesh as a check (4 atoms, 7,056 k-points): 23 s on 4 vCPUs (Intel Xeon).", "r²SCAN single point (4 atoms, 3,872 k-points): 26 s on 4 vCPUs (AMD EPYC).", "Together these used 16 vCPU-minutes."]}}